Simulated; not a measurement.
{"formula": "Ag3VO4", "space_group": "I-42m", "property": "band gap", "method": {"name": "HSE06, without phonons or spin–orbit coupling, but for the values that name the coupling", "program": "dft", "known_error": "In our tests on 25 oxides of early transition metals to which it gave 2 to 4 eV, HSE06 missed the measured gap, mostly an edge of absorption, by 0.4 eV on average, and was usually too wide."}, "notes": ["HSE06's band edges were sought on its k-mesh, at points where the ground state's bands lie at or near their edges, and where its own levels pointed to a narrower gap. So a place that symmetry doesn't fix is usually taken from those bands, and is only rough.", "Coordinates of k are in the reciprocal axes of the conventional cell.", "The remaining notes are on the crystal's structure and ground state.", "A real form can lie above another if it is made at high pressure or temperature. DFT can also misrank two forms, as r²SCAN puts rutile above anatase, and hcp Co above bcc."], "caution": "The crystal's structure or ground state is in some doubt; see the notes after the results.", "structure": {"cell": {"a": 4.975, "c": 9.804}, "sites": [["Ag", "2a", 0, 0, 0], ["Ag", "4d", 0, 0.5, 0.25], ["V", "2b", 0, 0, 0.5], ["O", "8i", 0.2003, 0.2003, 0.3988]], "relaxed_in": "r²SCAN", "starting_structure": "a measured one from the Crystallography Open Database"}, "values": {"band_gap_eV": 2.02, "gap_type": "indirect", "valence_top_at": "near k = (0.46, 0, 0)", "conduction_bottom_at": "Γ", "least_direct_gap_eV": 2.36, "least_direct_gap_at": "Γ", "band_gap_with_spin_orbit_eV": 1.99}, "ground_state": {"method": "r²SCAN", "program": "dft", "energy_above_hull_meV_per_atom": 37, "band_gap_eV": 0.86, "magnetic_order": "none"}, "notes_on_the_results": {"notes": ["The gap with spin–orbit coupling is HSE06's, less the 0.03 eV that the coupling takes from the gap in r²SCAN on this structure.", "The remaining notes are on the crystal's structure and ground state.", "The crystal lies 37 meV per atom above another structure of this formula, a measured one (COD 4001677) in space group C2/c."]}, "run_times": {"this_property": ["HSE06 single point with band energies (8 atoms, 147 k-points, bands at 4 k-points): 29 s on 16 vCPUs (AMD EPYC).", "r²SCAN+SOC single point with band energies (8 atoms, 128 k-points, with a search for the band edges over many further k-points): 14 s on 16 vCPUs (AMD EPYC).", "Together these used 11 vCPU-minutes.", "Of these, the runs added for a study of the band edges with spin–orbit coupling (methods run: r²SCAN+SOC) used 3.7 vCPU-minutes.", "A calculation may also rest on runs that weren't added for it."]}}